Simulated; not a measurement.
{"formula": "Sr2Au4ZnGe3", "space_group": "P-4m2", "property": "plasma frequency and Fermi velocity", "method": {"name": "r²SCAN", "program": "The DFT code and BoltzTraP2 26.3.1", "known_error": "In our tests on 28 metals, its plasma frequencies missed the measured ones by 13% in the median and were mostly too high, most of all in the magnets Fe and FeSn, at 1.7 and 2.6 times the measured."}, "notes": ["BoltzTraP2 interpolated the bands from 654 irreducible k-points. The sums over the Fermi surface are at 300 K, without spin–orbit coupling. The plasma frequency is Drude's, unscreened. All electrons are taken to have one mean free path λ, which isn't calculated. Correlations that make electrons heavier are left out."], "structure": {"cell": {"a": 4.497, "c": 10.518}, "sites": [["Sr", "2g", 0, 0.5, 0.2471], ["Au", "1a", 0, 0, 0], ["Au", "1b", 0.5, 0.5, 0], ["Au", "2g", 0, 0.5, 0.6256], ["Zn", "1c", 0.5, 0.5, 0.5], ["Ge", "1d", 0, 0, 0.5], ["Ge", "2g", 0, 0.5, 0.8683]], "relaxed_in": "r²SCAN", "starting_structure": "a calculated one from the Alexandria database"}, "values": {"plasma_frequency_eV": 4.83, "rms_fermi_velocity_1e5_m_per_s": 6.84, "resistivity_times_mean_free_path_1e-16_ohm_m2": 15.2, "lowest_plasma_frequency_eV": 4.12, "highest_plasma_frequency_eV": 5.15, "resistivity_times_mean_free_path_along_best_axis_1e-16_ohm_m2": 13.1, "resistivity_times_mean_free_path_along_worst_axis_1e-16_ohm_m2": 22.6}, "ground_state": {"method": "r²SCAN", "program": "dft", "energy_above_hull_meV_per_atom": 2, "magnetic_order": "none"}, "notes_on_the_results": {"notes": ["The plasma frequency is 5.15 eV in the ab plane and 4.12 along c, with a root mean square of 4.83. On their own k-mesh, these sums have 0.41 states per eV and atom at the Fermi level.", "The resistivity times λ is 13.1 × 10⁻¹⁶ Ω m² in the ab plane and 22.6 along c, with a harmonic mean of 15.2."]}, "run_times": {"this_property": ["r²SCAN single point with band energies (10 atoms, 216 k-points, bands at 50 k-points): 26 s on 4 vCPUs (AMD EPYC).", "r²SCAN single point with band energies, 6 runs (10 atoms, 216 k-points): from 15 s (bands at 105 k-points) to 43 s (bands at 320 k-points) on 16 vCPUs (AMD EPYC), summing to 3.3 min.", "BoltzTraP2, band interpolation and Boltzmann transport, 4 runs (10 atoms, 6 bands): from 7 s (50 irreducible k-points) to 9 s (105 irreducible k-points) on 4 vCPUs (AMD EPYC), summing to 31 s.", "Together these used 57 vCPU-minutes."]}}